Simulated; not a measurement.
{"formula": "K3Tl2O4", "space_group": "C2/c", "property": "electric field gradients and quadrupole couplings", "method": {"name": "r²SCAN", "program": "dft", "known_error": "In our tests on 74 crystals, 83 quadrupole couplings of various elements lay typically 10% from the measured ones, and within 25% four times in five, though small ones can be far off."}, "notes": ["The gradients are for atoms at rest. Vzz is the tensor's principal value of largest size. A coupling is the size of eQVzz/h, for the isotope's tabulated quadrupole moment Q (Stone, IAEA, INDC(NDS)-0833, 2021). A site's number counts its element's sites in the structure's order.", "Spin–orbit coupling is left out, which can move the gradients at and beside Tl. In our tests it moved some heavy elements' by next to nothing, and Bi's in Bi₂Se₃ by over half.", "We haven't compared a gradient at Tl with measurement, so the known error doesn't cover it."], "caution": "Some of these results are doubtful; see the notes after them.", "values": {"sites": {"K1": {"Vzz_1e21_V_per_m2": -2.29, "asymmetry": 0.04, "Vzz_axis": "at 58° to its shortest bond (to O)", "isotope": "39K", "quadrupole_coupling_size_MHz": 3.34, "highest_NQR_line_MHz": 1.67}, "K2": {"Vzz_1e21_V_per_m2": -2.91, "asymmetry": 0.65, "Vzz_axis": "at 18° to its shortest bond (to O)", "isotope": "39K", "quadrupole_coupling_size_MHz": 4.25, "highest_NQR_line_MHz": 2.27}, "Tl": {"Vzz_1e21_V_per_m2": -21.8, "asymmetry": 0.68}, "O1": {"Vzz_1e21_V_per_m2": 9.43, "asymmetry": 0.65, "isotope": "17O", "quadrupole_coupling_size_MHz": 5.84, "highest_NQR_line_MHz": 1.64}, "O2": {"Vzz_1e21_V_per_m2": 10.3, "asymmetry": 0.6, "isotope": "17O", "quadrupole_coupling_size_MHz": 6.4, "highest_NQR_line_MHz": 1.81}}}, "structure": {"cell": {"a": 11.435, "b": 10.705, "c": 6.175, "beta": 92.57}, "sites": [["K", "4e", 0, 0.0798, 0.25], ["K", "8f", 0.1092, 0.3094, 0.5504], ["Tl", "8f", 0.2375, 0.1053, 0.9232], ["O", "8f", 0.116, 0.2634, 0.0142], ["O", "8f", 0.1857, 0.0721, 0.5732]], "relaxed_in": "r²SCAN", "starting_structure": "a calculated one from the Alexandria database"}, "ground_state": {"method": "r²SCAN", "program": "dft", "energy_above_hull_meV_per_atom": 90, "magnetic_order": "none"}, "notes_on_the_results": {"notes": ["At Tl, O1 and O2, a coarser mesh of k-points may change the gradient by up to a quarter, or by 0.04 × 10²¹ V/m² where it is small."]}, "run_times": {"this_property": ["r²SCAN single point with electric field gradients, 2 runs (18 atoms): 33 s (250 k-points) and 36 s (512 k-points) on 16 vCPUs (Intel Xeon)."]}}